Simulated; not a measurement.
{"material": "amorphous SiO₂/largely crystalline HfO₂ with an oxide layer of 75% Li and 25% Dy", "family": "dipole layers between amorphous silica and largely crystalline hafnia", "design": {"dopant": "Li", "codopant": "Dy", "share": 25}, "added_cations_1e14_per_cm2": {"Dy": 1.81, "Li": 5.44}, "method": "Learned potentials made this structure. NEP89 quenched the two films, and PET-MAD relaxed them, and then, with every mass set to 25 u, melted the middle of the stack at 5000 K, held it at 3200 K for 4.5 ps, cooled it to 1400 K in 9 ps and then to 100 K, and relaxed it. r²SCAN in our DFT code at 500 eV (PAW, Γ point, dipole correction) then relaxed it for up to 12 steps, towards 0.12 eV/Å. Atoms tagged 0 stayed where the potentials put them, and those tagged 2 moved as one body. The undoped stacks' and crystalline oxides' values were calculated beforehand in our DFT code, with the same PAW files. A threshold shift is the vacuum step of a blank, which is the same stack with a layer of HfO₂, less this stack's. The learned potential is poor for open 4f shells, so it melted Y in place of Dy, and only the DFT relaxation tells the two apart. There Dy is trivalent, with its 4f electrons held in the core, so their levels are left out of the gap.", "check_against_measurements": "This method missed its check: for six elements, differences between mean shifts were 0.32 V off, where 0.25 was allowed and predicting no change gives 0.44. That supports a large change's direction, and not its size. The other quantities are unchecked. Measured with Dy alone, in other stacks: about −0.25 V from a 1 nm cap, of which an unknown share reached the interface (Van Elshocht et al., Journal of Vacuum Science and Technology B 27, 209, 2009). No measured shift was compared for Li.", "limits": "There is no silicon channel, gate metal or fixed charge, and the layer was put at the interface by hand. The potentials have no explicit long-range electrostatics. PET-MAD's energies favour large dipoles more than r²SCAN's do, so it probably exaggerates differences between layers. The slab's free faces can set its gap. The melt's height is fixed by an assumed volume for each oxide, which the added thickness mostly repeats.", "note": "This is one small glass. Its step scatters from glass to glass by 0.6 to 1.2 V, depending on the layer, so only the mean of many is a prediction. A state's shares are as our DFT code divides it among the atoms, and another division would give other shares.", "caution": "Some of these results are doubtful; see the notes after them.", "zero_of_the_shifts": "The blank only adds HfO₂ to HfO₂, which should shift nothing, yet its vacuum step lies 0.26 ± 0.05 V from that of the stack with no layer, for an unknown cause. So the zero of these shifts is unsure by about that much, and those from the blank were mostly more negative than the measured ones.", "threshold_shift_of_all_cells_V": {"mean": -0.707, "standard_error": 0.075, "cells": 128, "mean_from_the_stack_with_no_layer": -0.443}, "r2SCAN": {"vacuum_step_hafnia_less_silica_eV": -0.577, "slab_gap_eV": 4.079, "highest_filled_state_shares": {"Si": 0.03, "O": 0.93, "Hf": 0.0, "Li": 0.03, "Dy": 0.01}, "lowest_empty_state_shares": {"Si": 0.0, "O": 0.4, "Hf": 0.6, "Li": 0.0, "Dy": 0.0}, "threshold_shift_V": -1.256, "largest_force_left_eV_per_angstrom": 0.582, "dopants": {"Dy": {"effective_coordination_number": 4.3, "oxygen_bond_angstrom": 2.17, "share_of_its_oxygens_on_Si": 0.89, "share_of_its_oxygens_on_Hf": 0.33}, "Li": {"effective_coordination_number": 2.89, "oxygen_bond_angstrom": 1.941, "share_of_its_oxygens_on_Si": 0.78, "share_of_its_oxygens_on_Hf": 0.44}}, "Si_O_Si_bridges": 40, "oxygens_on_one_Si": 16, "O_O_bonds": 0}, "structure_from_the_learned_potentials": {"cell_angstrom": [10.5, 10.5, 28.0], "elements": "Si O O O O Si O Si O O O O O O O O Si O O O O Si Si O Si Si Si Si O O O O O O O O O Si O O O Si Si O O O Si O Si Si Si Si O O Si O O O O O O O Si Si O O Si Si O Si O O Hf O O O Hf O O Hf O Hf Hf Hf O O O Hf Hf Hf O O O O O O O O O O O Hf O Hf Hf O O O Hf Hf O Hf O Hf O O O O O Hf Hf O O O O O Hf O O O O Hf Hf O Hf O O O O O O O Hf Hf Li O O Dy Li Li Dy O Li Li O Li O O", "tags": "11111001100110100000000001110111011111111100100110011011011010110000000121211111112121121212121212212222112111111121222221222111221221112222122211111111111111", "positions_angstrom": [[1.722, 9.552, 11.414], [8.684, 2.411, 11.49], [8.296, 8.169, 12.717], [2.497, 8.175, 11.67], [4.294, 0.273, 10.509], [8.188, 0.898, 6.904], [1.486, 5.811, 5.255], [3.734, 1.096, 11.808], [10.334, 5.924, 12.011], [5.612, 6.841, 7.251], [10.018, 4.666, 8.514], [0.183, 1.702, 12.468], [0.866, 9.61, 18.918], [2.063, 1.444, 7.875], [8.83, 9.288, 10.362], [3.98, 1.221, 5.926], [5.26, 0.381, 6.497], [0.76, 6.857, 7.57], [5.217, 0.581, 8.097], [10.128, 4.132, 6.008], [8.543, 2.496, 7.23], [6.962, 6.324, 8.05], [1.515, 7.2, 6.164], [6.756, 0.891, 6.092], [4.861, 9.972, 9.205], [0.985, 5.166, 11.284], [10.278, 2.358, 11.015], [9.092, 1.644, 12.963], [9.312, 0.175, 5.929], [3.291, 2.625, 11.422], [7.032, 5.225, 11.92], [4.511, 5.123, 11.029], [3.102, 7.544, 6.378], [0.244, 9.307, 12.091], [4.728, 1.268, 13.119], [2.496, 0.182, 12.328], [6.264, 9.393, 9.814], [3.659, 4.119, 11.983], [1.645, 10.201, 9.932], [10.39, 1.549, 9.603], [6.462, 5.639, 9.391], [4.646, 2.502, 14.239], [1.259, 4.335, 5.968], [4.125, 8.691, 8.512], [1.538, 5.832, 9.861], [7.865, 5.227, 7.184], [2.407, 1.551, 6.244], [0.568, 3.696, 10.785], [9.87, 6.979, 15.788], [0.943, 5.465, 8.391], [9.067, 4.085, 7.263], [7.737, 9.149, 9.192], [3.312, 2.342, 15.133], [0.387, 9.993, 7.794], [9.121, 9.285, 11.942], [8.6, 0.112, 12.768], [1.448, 0.438, 5.548], [8.656, 2.286, 14.336], [4.402, 3.924, 13.416], [7.754, 7.709, 8.482], [2.309, 5.013, 12.221], [8.077, 10.421, 8.249], [6.136, 4.695, 10.693], [4.502, 7.29, 15.626], [0.643, 8.482, 5.611], [5.111, 9.277, 6.172], [0.287, 9.986, 6.17], [4.492, 8.036, 7.056], [2.027, 2.975, 5.511], [0.948, 0.635, 8.795], [1.867, 4.512, 7.471], [1.175, 3.783, 17.647], [8.515, 9.602, 21.207], [9.261, 2.597, 19.09], [4.634, 9.595, 22.693], [8.229, 4.062, 17.012], [10.108, 0.761, 18.6], [9.005, 0.87, 16.906], [3.835, 0.695, 17.121], [2.09, 5.767, 17.496], [4.267, 8.203, 16.97], [5.214, 7.983, 18.73], [0.68, 0.841, 22.304], [2.374, 9.65, 17.465], [7.4, 0.853, 20.924], [8.704, 6.125, 18.809], [8.42, 6.34, 15.316], [5.932, 0.848, 22.317], [7.306, 5.98, 17.094], [3.272, 6.086, 21.213], [3.641, 9.489, 19.119], [1.825, 9.588, 22.731], [5.972, 5.876, 18.618], [4.634, 6.09, 22.695], [3.449, 6.057, 19.049], [1.827, 6.086, 22.732], [0.119, 5.77, 16.548], [7.08, 6.102, 22.745], [1.83, 2.587, 22.731], [3.646, 4.324, 17.02], [4.684, 4.346, 20.73], [0.683, 7.839, 22.308], [4.681, 0.843, 20.732], [0.682, 4.338, 22.307], [2.649, 2.434, 17.07], [1.263, 1.03, 17.423], [4.638, 2.598, 22.686], [3.062, 6.455, 15.458], [7.658, 2.294, 16.172], [10.41, 7.832, 18.678], [4.598, 8.272, 14.351], [5.162, 0.961, 18.603], [6.054, 2.801, 18.535], [9.902, 4.442, 18.469], [9.927, 0.853, 20.72], [6.479, 0.863, 16.985], [9.932, 7.847, 20.724], [4.685, 7.838, 20.735], [9.885, 9.602, 22.678], [5.931, 4.348, 22.319], [8.518, 6.102, 21.213], [0.739, 5.963, 19.056], [7.403, 7.85, 20.927], [7.08, 2.599, 22.739], [7.077, 9.599, 22.736], [6.893, 7.856, 17.509], [4.784, 4.293, 18.701], [6.188, 9.737, 18.882], [2.154, 0.838, 20.916], [9.886, 6.096, 22.686], [3.486, 2.53, 19.022], [8.516, 2.602, 21.208], [3.27, 9.589, 21.214], [8.869, 9.611, 19.019], [7.651, 9.697, 17.175], [0.052, 7.59, 14.481], [9.929, 4.35, 20.724], [2.158, 7.837, 20.923], [7.402, 4.355, 20.929], [2.154, 4.338, 20.918], [7.465, 9.469, 15.28], [9.888, 2.598, 22.68], [5.933, 7.846, 22.322], [3.27, 2.59, 21.209], [3.291, 6.765, 10.7], [5.645, 6.133, 15.794], [9.49, 8.181, 16.853], [8.52, 6.09, 13.074], [7.214, 1.885, 10.394], [4.25, 4.842, 15.268], [2.173, 8.043, 14.033], [6.097, 3.162, 10.384], [6.429, 8.829, 13.971], [4.021, 10.291, 15.223], [5.982, 2.731, 15.087], [9.042, 9.188, 14.505], [1.623, 7.744, 17.485], [2.297, 9.568, 15.444]]}, "structure_after_r2SCAN": {"cell_angstrom": [10.5, 10.5, 28.0], "elements": "Si O O O O Si O Si O O O O O O O O Si O O O O Si Si O Si Si Si Si O O O O O O O O O Si O O O Si Si O O O Si O Si Si Si Si O O Si O O O O O O O Si Si O O Si Si O Si O O Hf O O O Hf O O Hf O Hf Hf Hf O O O Hf Hf Hf O O O O O O O O O O O Hf O Hf Hf O O O Hf Hf O Hf O Hf O O O O O Hf Hf O O O O O Hf O O O O Hf Hf O Hf O O O O O O O Hf Hf Li O O Dy Li Li Dy O Li Li O Li O O", "tags": "11111001100110100000000001110111011111111100100110011011011010110000000121211111112121121212121212212222112111111121222221222111221221112222122211111111111111", "positions_angstrom": [[1.712, 9.548, 11.494], [8.79, 2.537, 11.493], [8.215, 8.076, 12.436], [2.549, 8.174, 11.569], [4.192, 0.241, 10.431], [8.188, 0.898, 6.904], [1.486, 5.811, 5.255], [3.77, 1.05, 11.762], [10.222, 5.687, 11.87], [5.612, 6.841, 7.251], [10.018, 4.666, 8.514], [0.236, 1.497, 12.25], [1.542, 9.174, 18.61], [2.063, 1.444, 7.875], [8.976, 9.233, 10.236], [3.98, 1.221, 5.926], [5.26, 0.381, 6.497], [0.76, 6.857, 7.57], [5.217, 0.581, 8.097], [10.128, 4.132, 6.008], [8.543, 2.496, 7.23], [6.962, 6.324, 8.05], [1.515, 7.2, 6.164], [6.756, 0.891, 6.092], [4.861, 9.972, 9.205], [1.007, 5.068, 11.27], [10.324, 2.349, 10.9], [9.178, 1.54, 12.82], [9.312, 0.175, 5.929], [3.248, 2.554, 11.45], [6.891, 5.052, 11.878], [4.438, 5.017, 10.929], [3.102, 7.544, 6.378], [0.229, 9.262, 12.196], [5.021, 1.204, 12.825], [2.605, 0.11, 12.398], [6.286, 9.41, 9.82], [3.652, 4.047, 11.968], [1.553, 10.269, 10.036], [10.335, 1.596, 9.466], [6.439, 5.614, 9.37], [4.953, 2.36, 14.025], [1.259, 4.335, 5.968], [4.125, 8.691, 8.512], [1.544, 5.801, 9.865], [7.865, 5.227, 7.184], [2.407, 1.551, 6.244], [0.779, 3.58, 10.716], [10.692, 6.262, 15.318], [0.943, 5.465, 8.391], [9.067, 4.085, 7.263], [7.765, 9.154, 9.186], [3.685, 1.885, 14.89], [0.387, 9.993, 7.794], [9.124, 9.241, 11.837], [8.465, 0.149, 12.397], [1.448, 0.438, 5.548], [8.882, 2.033, 14.266], [4.529, 3.799, 13.32], [7.754, 7.709, 8.482], [2.32, 4.98, 12.259], [8.077, 10.421, 8.249], [6.066, 4.585, 10.592], [5.295, 7.002, 15.291], [0.643, 8.482, 5.611], [5.111, 9.277, 6.172], [0.287, 9.986, 6.17], [4.492, 8.036, 7.056], [2.027, 2.975, 5.511], [0.948, 0.635, 8.795], [1.867, 4.512, 7.471], [1.867, 3.321, 17.548], [9.261, 9.163, 20.91], [9.91, 2.166, 18.868], [5.38, 9.156, 22.396], [8.919, 3.752, 16.875], [10.75, 0.351, 18.316], [9.47, 0.686, 16.779], [4.404, 0.284, 16.816], [2.805, 5.336, 17.145], [5.001, 7.844, 16.673], [5.931, 7.6, 18.424], [1.426, 0.402, 22.006], [3.02, 9.211, 17.175], [8.146, 0.414, 20.626], [9.407, 5.709, 18.67], [9.238, 5.641, 14.886], [6.678, 0.409, 22.02], [8.264, 5.79, 16.796], [4.018, 5.647, 20.915], [4.357, 9.084, 18.811], [2.572, 9.149, 22.434], [6.705, 5.478, 18.116], [5.381, 5.651, 22.397], [4.194, 5.599, 18.753], [2.573, 5.647, 22.434], [1.078, 5.107, 15.992], [7.826, 5.663, 22.448], [2.576, 2.148, 22.433], [4.338, 3.902, 16.722], [5.431, 3.907, 20.432], [1.429, 7.4, 22.011], [5.427, 0.404, 20.434], [1.428, 3.9, 22.01], [3.251, 2.032, 16.88], [1.862, 0.606, 17.13], [5.384, 2.159, 22.389], [3.899, 6.105, 15.181], [8.005, 2.049, 16.121], [11.112, 7.372, 18.386], [5.292, 8.016, 14.039], [5.77, 0.49, 18.249], [6.746, 2.364, 17.906], [10.567, 3.971, 18.239], [10.674, 0.414, 20.423], [6.937, 0.309, 16.452], [10.678, 7.408, 20.427], [5.431, 7.399, 20.438], [10.631, 9.163, 22.381], [6.677, 3.909, 22.022], [9.264, 5.663, 20.915], [1.432, 5.538, 18.681], [8.149, 7.411, 20.63], [7.826, 2.16, 22.442], [7.823, 9.16, 22.439], [7.584, 7.575, 17.244], [5.521, 3.931, 18.372], [6.877, 9.391, 18.636], [2.9, 0.399, 20.618], [10.632, 5.657, 22.388], [4.269, 2.116, 18.741], [9.262, 2.164, 20.911], [4.017, 9.15, 20.917], [9.574, 9.158, 18.615], [8.32, 9.408, 16.84], [0.868, 7.162, 14.199], [10.675, 3.911, 20.426], [2.904, 7.398, 20.625], [8.148, 3.916, 20.631], [2.9, 3.899, 20.62], [8.639, 9.054, 14.991], [10.634, 2.159, 22.383], [6.679, 7.407, 22.024], [4.016, 2.151, 20.912], [3.229, 6.756, 10.49], [6.572, 5.967, 15.336], [10.094, 7.177, 16.599], [8.407, 6.009, 12.918], [7.162, 1.836, 10.768], [5.267, 4.548, 15.078], [2.948, 7.661, 13.759], [6.071, 3.061, 10.229], [7.169, 8.902, 13.842], [4.17, 10.406, 14.852], [6.289, 2.636, 14.866], [10.352, 8.869, 14.38], [2.299, 7.299, 17.146], [2.799, 9.19, 15.173]]}, "notes_on_the_results": {"known_limit": "Where our DFT code holds a lanthanide's 4f shell in the core, it uses pslibrary's PAW files with an added f projector. That projector was set by agreement with VASP, so a repeat in VASP isn't wholly independent. "}, "run_times": ["melt and quench of 2 cells with the learned potential PET-MAD, 64 runs (158 atoms): 2,567 to 4,824 s each on 4 vCPUs (AMD EPYC, Intel Xeon).", "r²SCAN relaxation in our DFT code, 128 runs (158 atoms): 110 to 700 s each on 16 vCPUs (AMD EPYC, Intel Xeon).", "HSE06 single point in our DFT code, 4 runs (158 atoms): 462 to 659 s each on 16 vCPUs (AMD EPYC)."]}